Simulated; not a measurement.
{"formula": "CaTa4O11", "space_group": "P6_322", "property": "the band gap in the modified Becke–Johnson potential, a semilocal stand-in for a hybrid", "method": {"name": "the mBJ potential, starting from the crystal as relaxed in r²SCAN", "program": "VASP 6.6.1", "run_in": "mBJ", "in_general": "Tran and Blaha's potential (2009) is made for gaps. It is self-consistent on the ground state's structure and magnetic order, without spin–orbit coupling. In our tests against measured gaps, it erred by 0.2 eV without bias for 29 common s–p semiconductors, where r²SCAN was 0.55 too low. mBJ averaged 0.7 too low for wide-gap insulators, 0.4 for empty d shells and 1.3 for copper(I). Open d shells can be far off. VASP gives the potential and its levels, and our own scripts find the band edges.", "caveats": ["The authors of mBJ fitted its two parameters to the measured band gaps of 23 solids, and this crystal may have been among them."]}, "values": {"band_gap_in_mBJ_in_eV": 5.06, "excess_of_the_least_direct_gap_over_the_band_gap_in_mBJ_in_eV": 0.07}, "structure": {"cell": {"a": 6.222, "c": 12.287}, "sites": [["Ca", "2c", "1/3", "2/3", 0.25], ["Ta", "2d", "1/3", "2/3", 0.75], ["Ta", "6g", 0.6414, 0, 0], ["O", "4f", "1/3", "2/3", 0.034], ["O", "6g", 0.2457, 0, 0], ["O", "12i", 0.0545, 0.4343, 0.6557]], "relaxed_in": "r²SCAN", "starting_structure": "a measured one from the Crystallography Open Database"}, "notes_on_the_results": {"notes": ["Band gap in mBJ, by VASP, on the structure that r²SCAN gave: 5.06 eV, indirect, from A to a point near k = (0.32, 0.32, 0.2). The least direct gap is 5.13 eV, at a point near k = (0, 0, 0.25). Here k is in the reciprocal axes of the conventional cell.", "The potential's strength c, which follows from the cell's mean of |∇ρ|/ρ, is 1.45. Becke and Johnson's own potential has c = 1.", "Band gap in r²SCAN itself, by our DFT code in the ground state: 4.09 eV, indirect, from A to a point near k = (0.32, 0.32, 0.2)."]}, "run_times": {"this_calculation": ["VASP, mBJ ground state and band-edge search (32 atoms, 32 k-points): 14 min on 16 vCPUs (Intel Xeon)."]}}